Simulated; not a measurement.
{"formula": "Ba3GdRu2O9", "space_group": "P6_3/mmc", "property": "orbital make-up of the electronic states", "method": {"name": "r²SCAN, with Löwdin's projections of the states", "program": "our DFT code", "known_error": "In our tests on 61 crystals, our DFT code and VASP agreed within 0.05 eV on a centre and 1 point on a share nine times in ten, but another choice of orbitals often changes a share by 10 to 60% of itself, and typically moves a centre by 0.1 eV, or by 0.3 for an early metal's d and 0.7 for a metal's p."}, "notes": ["Our DFT code projects the states on free atoms' orbitals, made orthogonal by Löwdin's method, and our own script averages over energy, so counts and shares are approximate.", "A shell's centre is the mean energy of the middle 80% of its filled states, over all its element's atoms, and its marks are the means around their 10% and 90% points. Its count includes its share of the bonds, so a formally empty shell has one too.", "What a shell has below the lowest energy that is counted, as in the 2s bands of N, O and F, is left out, so its count can be short.", "r²SCAN puts Gd's filled 4f states about 3 eV too high, and its empty ones too low.", "Energies are from the valence-band top, and states are counted down to −12 eV, or −17 for Ba 5p. A shell may have gaps between its marks, so its centre is a mean and needn't be a level. Weight in a distant band can pull a mark far out, and the centre too.", "The shares of the highest filled and the lowest empty state are means over any states that are degenerate with them. Those within 0.3 eV can differ, since a flatter band nearby can outweigh that state.", "The rest of the states lies in shells that aren't named, such as most elements' outer s, or in no orbital, as between the atoms. Most metals' empty p shells aren't projected on, so their neighbours' counts and shares take in part of that weight.", "The empty d shell of Ba is projected on for the shares, and not for the counts.", "The d shells of Ba and Gd are wide enough to take in part of the neighbours' states, so their weight in the filled states can be too high.", "These states are calculated without spin–orbit coupling, which would split Ba 5p and Gd 4f.", "The remaining notes are on the crystal's structure and ground state.", "r²SCAN can choose the wrong magnetic order, or give one to a crystal that really has none."], "caution": "The crystal's structure or ground state is in some doubt; see the notes after the results.", "values": {"filled_shells": {"Ba 5p": {"electrons_per_atom": 5.9, "centre_eV": -12.17, "lower_mark_eV": -12.4, "upper_mark_eV": -11.5}, "Gd 5d": {"electrons_per_atom": 1.3, "centre_eV": -3.77, "lower_mark_eV": -6.0, "upper_mark_eV": -1.6}, "Gd 4f": {"electrons_per_atom": 7.1, "centre_eV": -3.11, "lower_mark_eV": -3.7, "upper_mark_eV": -2.3}, "Ru 4d": {"electrons_per_atom": 5.7, "centre_eV": -4.33, "lower_mark_eV": -6.3, "upper_mark_eV": -0.5}, "O 2p": {"electrons_per_atom": 5.0, "centre_eV": -3.34, "lower_mark_eV": -5.7, "upper_mark_eV": -1.5}}, "shares_within_0.3_eV_of_the_valence_band_top_percent": {"Ru 4d": 54, "O 2p": 38, "Ba 5d": 3, "Gd 5d": 2, "the rest": 3}, "shares_within_0.3_eV_of_the_conduction_band_bottom_percent": {"Ru 4d": 68, "O 2p": 22, "Gd 5d": 5, "Ba 5d": 3, "the rest": 2}, "shares_of_the_highest_filled_state_percent": {"O 2p": 48, "Ru 4d": 46, "Ba 5d": 2, "Gd 5d": 1, "the rest": 2}, "shares_of_the_lowest_empty_state_percent": {"Ru 4d": 72, "O 2p": 15, "Gd 5d": 9, "Ba 5d": 2, "the rest": 1}}, "structure": {"cell": {"a": 5.931, "c": 14.608}, "sites": [["Ba", "2b", 0, 0, 0.25], ["Ba", "4f", "1/3", "2/3", 0.1007], ["Gd", "2a", 0, 0, 0], ["Ru", "4f", "1/3", "2/3", 0.6626], ["O", "6h", 0.5111, 0.0222, 0.25], ["O", "12k", 0.1764, 0.3528, 0.5904]], "relaxed_in": "r²SCAN", "starting_structure": "a measured one from the Crystallography Open Database"}, "ground_state": {"method": "r²SCAN", "program": "our DFT code", "energy_above_hull_meV_per_atom": 0, "magnetic_order": "antiferromagnetic"}, "notes_on_the_results": {"notes": ["The highest energy at which Ba 5p holds most of the states is −11.86 eV, and the next band begins 5.25 eV above that.", "The remaining notes are on the crystal's structure and ground state.", "Without a U, the gap in r²SCAN of a compound with moments on an open d shell can be several times too narrow.", "The ground state leaves out spin–orbit coupling, which is strong on Ru, and can change or remove the moments, and with them the order and any gap."]}, "run_times": {"this_property": ["Our DFT code, r²SCAN single point with density of states, 2 runs (60 atoms, 45 k-points, 240-point k-mesh for the density of states, spin-polarised): 12 to 13 min each on 16 vCPUs (AMD EPYC).", "Of these, the runs added for the analysis of the shells (methods run: r²SCAN) used 3.1 vCPU-hours.", "Of these, the runs added for the analysis of the band edges (methods run: r²SCAN) used 3.5 vCPU-hours.", "A calculation may also rest on runs that weren't added for it."]}}